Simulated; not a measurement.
{"formula": "CaCrO4", "space_group": "I4_1/amd", "property": "effective masses", "method": {"name": "r²SCAN without spin–orbit coupling or phonons, as the bare bands' conductivity masses, averaged over each edge's carriers at 300 K", "program": "The DFT code and BoltzTraP2 26.3.1"}, "notes": ["A carrier's mass is the harmonic mean over directions.", "The distance to the next band is the least at one k-point, among the states within 0.1 eV of the edge.", "The remaining notes are on the crystal's structure and ground state.", "In a chromate or an alkali metal's vanadate, the gap in r²SCAN can be too wide, as four were by 15 to 23% in our tests."], "caution": "Some of these results are doubtful; see the notes after them.", "structure": {"origin_choice": 2, "cell": {"a": 7.23, "c": 6.254}, "sites": [["Ca", "4a", 0, 0.75, 0.125], ["Cr", "4b", 0, 0.25, 0.375], ["O", "16h", 0, 0.0702, 0.2154]], "relaxed_in": "r²SCAN", "starting_structure": "a measured one from the Crystallography Open Database"}, "values": {"electron_mass_mₑ": 1.5, "electron_masses_by_direction_mₑ": {"in the ab plane": 1.5, "along c": 1.4}, "electron_density_of_states_mass_mₑ": 1.4, "effective_density_of_conduction_states_at_300_K_per_cm3": 4.3e+19, "conduction_bottom_at": "Γ", "distance_to_the_next_conduction_band_eV": 0.32, "hole_mass_mₑ": 4.9, "hole_masses_by_direction_mₑ": {"in the ab plane": 3.9, "along c": 9.7}, "hole_density_of_states_mass_mₑ": 6.0, "effective_density_of_valence_states_at_300_K_per_cm3": 3.7e+20, "valence_top_at": "Γ", "distance_to_the_next_valence_band_eV": 0.06}, "ground_state": {"method": "r²SCAN", "program": "dft", "energy_above_hull_meV_per_atom": 0, "magnetic_order": "none"}, "notes_on_the_results": {"on_the_method": {"known_error": "We have no test on bands as narrow as its holes', whose masses depend strongly on the functional, and whose real carriers often hop as small polarons, while in our tests the electrons' masses of 12 semiconductors were 8% off HSE06's."}}, "run_times": {"this_property": ["r²SCAN single point with band energies, 2 runs (12 atoms, 4×4×4 k-mesh): 7 s (bands at 40 k-points) and 9 s (bands at 79 k-points) on 4 vCPUs (AMD EPYC).", "r²SCAN single point with band energies, 3 runs (12 atoms, 4×4×4 k-mesh): from 5 s (bands at 191 k-points) to 7 s (bands at 320 k-points) on 16 vCPUs (AMD EPYC), summing to 18 s.", "BoltzTraP2, band interpolation and Boltzmann transport (12 atoms, 6 bands, 286 irreducible k-points): 7 s on 4 vCPUs (AMD EPYC).", "Together these used 6.3 vCPU-minutes."]}}